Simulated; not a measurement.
{"formula": "Ba5IrAg", "space_group": "C2/c", "property": "Bader charges", "method": {"name": "r²SCAN, with Bader's analysis of the density", "program": "our DFT code", "known_error": "In our tests on over 100 crystals, our DFT code's and VASP's mean charges of an element differed by 0.01 e in the median, and by about 0.3 e at most, in perchlorates, where our DFT code's match a calculation with all the electrons."}, "notes": ["Sites are numbered by element in the order of the structure's list, and are given only where an element's atoms differ by 0.05 e or more.", "A Bader charge is not an oxidation state: in a salt it's usually smaller, and in an alloy it also counts how the atoms share the space.", "Our own script averages the atoms' charges, and gives any maximum of the density on a bond between two like atoms of a non-metal or metalloid to those atoms.", "Electrons between the atoms, as in an electride, count as an atom's unless the density has a maximum there.", "The values leave out spin–orbit coupling."], "structure": {"cell": {"a": 13.842, "b": 9.754, "c": 11.592, "beta": 113.89}, "sites": [["Ba", "4e", 0, 0.0883, 0.25], ["Ba", "8f", 0.0458, 0.2974, 0.9677], ["Ba", "8f", 0.2346, 0.063, 0.6351], ["Ir", "4a", 0, 0, 0], ["Ag", "4e", 0, 0.436, 0.25]], "relaxed_in": "r²SCAN", "starting_structure": "a calculated one from the Alexandria database"}, "values": {"mean_charges_e": {"Ba": 0.76, "Ir": -2.22, "Ag": -1.6}, "charges_of_unlike_sites_e": {"Ba1": 0.9, "Ba2": 0.8, "Ba3": 0.67}, "mean_basin_volumes_Å3": {"Ba": 50.0, "Ir": 49.9, "Ag": 57.8}}, "ground_state": {"method": "r²SCAN", "program": "our DFT code", "energy_above_hull_meV_per_atom": 47, "magnetic_order": "none"}, "run_times": {"this_property": ["Our DFT code, r²SCAN single point with Bader charges (14 atoms, 144 k-points): 18 s on 16 vCPUs (AMD EPYC)."]}}